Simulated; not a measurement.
{"formula": "Na3HgF6", "space_group": "R3", "property": "relaxed structure and formation energy", "method": {"name": "r²SCAN", "program": "dft", "known_error": "On oxides and halides in our tests, it missed measured formation enthalpies by 0.07 eV per atom and volumes by 1% on average. Its competing phases and elements may have used any of our builds. Put on one zero, their energies agreed within 0.13 meV per atom in nine of ten, but about one magnetic run in fifty ended in another state."}, "notes": ["A learned potential took the relaxation's first steps, and DFT finished it. No distortion of lower symmetry was looked for, except any that an order of spins or orbitals brings, so the crystal may be unstable against one.", "The values with spin–orbit coupling rest on a further run, with no atom moved and the spins started along c. All the others leave it out.", "The hull is built from a list of measured and predicted phases of these elements, in the same method. Most of those were relaxed by a learned potential and then loosely by DFT, which in a few left the potential's cell as it was.", "The states at the Fermi level are averaged over about 0.1 eV.", "A label such as Na1 counts that element's sites, in the structure's order.", "The formation energy is relative to bcc Na, solid Hg and F₂ molecules.", "Our list of phases has no other structure of this formula, so none was compared.", "Without a U, r²SCAN can turn an insulating oxide or halide with moments into a metal.", "r²SCAN can give a metal moments that are too large, or that the real one lacks, and can choose the wrong order."], "caution": "Some of these results are doubtful; see the notes after them.", "structure": {"cell": {"a": 5.732, "c": 15.038}, "sites": [["Na", "3a", 0, 0, 0], ["Na", "3a", 0, 0, 0.2091], ["Na", "3a", 0, 0, 0.4953], ["Hg", "3a", 0, 0, 0.7031], ["F", "9b", 0.0422, 0.3527, 0.7723], ["F", "9b", 0.0454, 0.6734, 0.2745]], "relaxed_in": "r²SCAN", "before_relaxation": {"source": "a calculated one from the Alexandria database", "space_group": "R3", "cell": {"a": 5.837, "c": 15.461}, "sites": [["Na", "3a", 0, 0, 0], ["Na", "3a", 0, 0, 0.2093], ["Na", "3a", 0, 0, 0.4951], ["Hg", "3a", 0, 0, 0.7022], ["F", "9b", 0.0411, 0.3515, 0.7717], ["F", "9b", 0.0439, 0.6719, 0.2742]]}}, "values": {"formation_energy_eV_per_atom": -2.276, "energy_above_hull_meV_per_atom": 49, "cohesive_energy_eV_per_atom": 3.17, "band_gap_eV": 0.0, "states_at_fermi_level_per_eV_per_atom": 0.87, "unenhanced_sommerfeld_coefficient_mJ_per_K2_per_mol_of_atoms": 2.06, "density_g_per_cm3": 4.47, "volume_Å3_per_atom": 14.26, "magnetic_order": "ferromagnetic", "kind_of_order_is_decided_in_this_method": true, "net_moment_μB_per_formula_unit": 1.0, "formation_energy_with_spin_orbit_eV_per_atom": -2.28, "band_gap_with_spin_orbit_eV": 0.0, "states_at_fermi_level_with_spin_orbit_per_eV_per_atom": 0.88, "dimensions_of_bonding": 3, "is_polar": true, "nearest_neighbours_Å": {"Hg–F": 2.18, "Na–F": 2.24}, "neighbours": {"Na1": "6 F (3 at 2.25 and 3 at 2.35 Å) [NaF₆ octahedron, angles 79 to 106°]", "Na2": "6 F (3 at 2.24 and 3 at 2.33 Å) [NaF₆ octahedron, angles 80 to 102°]", "Na3": "6 F (3 at 2.26 and 3 at 2.38 Å) [NaF₆ octahedron, angles 75 to 107°]", "Hg": "6 F (3 at 2.18 and 3 at 2.20 Å) [HgF₆ octahedron, angles 82 to 99°]", "F1": "1 Hg at 2.18 Å and 3 Na (1 at 2.26, 1 at 2.33 and 1 at 2.35 Å)", "F2": "1 Hg at 2.20 Å and 3 Na (1 at 2.24, 1 at 2.25 and 1 at 2.38 Å)"}, "shortest_distances_of_other_pairs_Å": {"Na–Hg": 3.13, "Na–Na": 3.14}, "lowest_mixture_of_other_formulas": [{"formula": "NaHgF4", "space_group": "I4/mcm", "share_of_atoms": 0.6, "formation_energy_eV_per_atom": -1.907, "structure_is_by_analogy": true}, {"formula": "NaF", "space_group": "Fm-3m", "share_of_atoms": 0.4, "formation_energy_eV_per_atom": -2.951, "structure_is_from": "the Materials Project"}], "energy_above_that_mixture_meV_per_atom": 49}, "notes_on_the_results": {"notes": ["Through its 6 F, Na1 shares a face with 1 Na, edges with 3 Hg, and corners with 9 Na (Na–F–Na 116 to 130°). Through its 6 F, Na2 shares a face with 1 Na, edges with 3 Na, and corners with 3 Na (Na–F–Na 116°) and 6 Hg. Through its 6 F, Na3 shares a face with 1 Hg, edges with 3 Na, and corners with 6 Na (Na–F–Na 126 to 130°) and 3 Hg. Through its 6 F, Hg shares a face with 1 Na, edges with 3 Na, and corners with 9 Na.", "The relaxed crystal is itself among the listed phases, one from Alexandria.", "The Hg ions lie on a symmetry axis and, by a rough count from the net moment, may have their d level partly filled. Uniform strains that split it led to no clearly lower state, but no run started from a Jahn–Teller distortion that alternates from ion to ion. So r²SCAN could have missed a gap that needs such a distortion, or an order of the orbitals or charges."]}, "run_times": {"relaxation_and_ground_state": ["The learned potential PET-MAD, first guess at the structure, which DFT may not use (10 atoms): 9 s on 4 vCPUs (AMD EPYC).", "r²SCAN single point, 8 runs: from 6 s (10 atoms, 5×5×5 k-mesh, light settings) to 24 s (10 atoms, 98 k-points, spin-polarised, light settings) on 4 vCPUs, summing to 2.1 min.", "r²SCAN single point, 7 runs (spin-polarised): from 8 s (20 atoms, 64 k-points, light settings) to 2.3 min (40 atoms, 216 k-points) on 16 vCPUs, summing to 4.3 min.", "r²SCAN relaxation (10 atoms, 320 k-points, spin-polarised, 5 steps): 12 s on 16 vCPUs (AMD EPYC).", "r²SCAN single point with band energies, 2 runs (10 atoms, 864 k-points, spin-polarised): 13 s (bands at 10 k-points) and 72 s (bands at 294 k-points) on 16 vCPUs.", "r²SCAN single point with density of states (10 atoms, 5×5×5 k-mesh, 10×10×10 k-mesh for the density of states, spin-polarised): 15 s on 16 vCPUs (AMD EPYC).", "r²SCAN+SOC single point with density of states (10 atoms, 5×5×5 k-mesh, 10×10×10 k-mesh for the density of states): 29 s on 16 vCPUs (AMD EPYC).", "Together these used 1.9 vCPU-hours."]}}